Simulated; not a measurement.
{"formula": "K3CeAc2O6", "space_group": "C2/m", "property": "electric field gradients and quadrupole couplings", "method": {"name": "r²SCAN+U (U = 1 eV on Ce)", "program": "dft", "known_error": "In our tests on 74 crystals, none a known magnet or with a U, 83 quadrupole couplings lay typically 10% from the measured ones, but small ones can be far off, and in four salts with nearly degenerate d orbitals Fe's Mössbauer splittings were mostly 1.6 to 3 times too large."}, "notes": ["The gradients are for atoms at rest. Vzz is the tensor's principal value of largest size. A coupling is the size of eQVzz/h, for the isotope's tabulated quadrupole moment Q (Stone, IAEA, INDC(NDS)-0833, 2021). A site's number counts its element's sites in the structure's order.", "Spin–orbit coupling is left out, which can move the gradients at and beside Ce. In our tests it moved some heavy elements' by next to nothing, and Bi's in Bi₂Se₃ by over half.", "We haven't compared a gradient at Ac with measurement, so the known error doesn't cover it.", "The gradients are those of the magnetic state, whose order, uneven filling of the orbitals or slight distortion can give a site a gradient or an asymmetry that the structure's symmetry forbids. Where it makes a site's atoms differ, the largest is given. An NQR line leaves out the hyperfine field of that order, which would split it.", "The remaining notes are on the crystal's structure and ground state.", "In our tests on UO₂, CeO₂ and CeF₃, the gap in r²SCAN+U was about 1 to 3 eV too narrow (against the measured gaps in Chen and Kaltsoyannis, J. Phys. Chem. C 126, 11426, 2022; Lukens et al., Chemical Science, 2023; and Itoh et al., Journal of Luminescence, 2009).", "r²SCAN+U can choose the wrong magnetic order, or give one to a crystal that really has none."], "caution": "The crystal's structure or ground state is in some doubt; see the notes after the results.", "values": {"sites": {"K1": {"Vzz_1e21_V_per_m2": -1.98, "asymmetry": 0.2, "Vzz_axis": "at 41° to its shortest bond (to O)", "isotope": "39K", "quadrupole_coupling_size_MHz": 2.88, "highest_NQR_line_MHz": 1.45}, "K2": {"Vzz_1e21_V_per_m2": -1.74, "asymmetry": 0.01, "Vzz_axis": "at 55° to its shortest bond (to O)", "isotope": "39K", "quadrupole_coupling_size_MHz": 2.53, "highest_NQR_line_MHz": 1.27}, "Ce": {"Vzz_1e21_V_per_m2": null}, "Ac": {"Vzz_1e21_V_per_m2": 44.5, "asymmetry": 0.02}, "O1": {"Vzz_1e21_V_per_m2": 1.05, "asymmetry": 0.18, "isotope": "17O", "quadrupole_coupling_size_MHz": 0.648, "highest_NQR_line_MHz": 0.193}, "O2": {"Vzz_1e21_V_per_m2": 1.18, "asymmetry": 0.2, "isotope": "17O", "quadrupole_coupling_size_MHz": 0.73, "highest_NQR_line_MHz": 0.217}}}, "structure": {"cell": {"a": 6.561, "b": 11.37, "c": 6.62, "beta": 109.24}, "sites": [["K", "2a", 0, 0, 0], ["K", "4g", 0, 0.3383, 0], ["Ce", "2d", 0, 0.5, 0.5], ["Ac", "4h", 0, 0.1669, 0.5], ["O", "4i", 0.2426, 0, 0.695], ["O", "8j", 0.2262, 0.339, 0.696]], "relaxed_in": "r²SCAN+U (U = 1 eV on Ce)", "starting_structure": "a calculated one from the Alexandria database"}, "ground_state": {"method": "r²SCAN+U", "program": "dft", "energy_above_hull_meV_per_atom": 4, "magnetic_order": "ferromagnetic", "kind_of_order_is_decided_in_this_method": false}, "notes_on_the_results": {"notes": ["In 10²¹ V/m², Vzz comes out as +13.5 (asymmetry 0.03) at Ce. That isn't given as a value, since the f shell may be partly filled, and this calculation can't be relied on for which of its orbitals are filled.", "The remaining notes are on the crystal's structure and ground state.", "The magnetic order is undecided, since the lowest states are too close to rank with confidence.", "The electrons with a U may settle in several states, and this is the lowest that a search found in this cell."]}, "run_times": {"this_property": ["r²SCAN+U single point with electric field gradients (12 atoms, 192 k-points, spin-polarised): 22 s on 16 vCPUs (Intel Xeon)."]}}